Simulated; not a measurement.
{"formula": "BaMgGa2Al2", "space_group": "P-3m1", "property": "plasma frequency and Fermi velocity", "method": {"name": "r²SCAN", "program": "The DFT code and BoltzTraP2 26.3.1", "known_error": "In our tests on 28 metals, its plasma frequencies missed the measured ones by 13% in the median and were mostly too high, most of all in the magnets Fe and FeSn, at 1.7 and 2.6 times the measured."}, "notes": ["BoltzTraP2 interpolated the bands from 415 irreducible k-points. The sums over the Fermi surface are at 300 K, without spin–orbit coupling. The plasma frequency is Drude's, unscreened. All electrons are taken to have one mean free path λ, which isn't calculated. Correlations that make electrons heavier are left out."], "structure": {"cell": {"a": 4.55, "c": 7.759}, "sites": [["Ba", "1a", 0, 0, 0], ["Mg", "1b", 0, 0, 0.5], ["Ga", "2d", "1/3", "2/3", 0.3047], ["Al", "2d", "1/3", "2/3", 0.6742]], "relaxed_in": "r²SCAN", "starting_structure": "a calculated one from the Alexandria database"}, "values": {"plasma_frequency_eV": 5.39, "rms_fermi_velocity_1e5_m_per_s": 7.26, "resistivity_times_mean_free_path_1e-16_ohm_m2": 13.4, "lowest_plasma_frequency_eV": 3.33, "highest_plasma_frequency_eV": 6.17, "resistivity_times_mean_free_path_along_best_axis_1e-16_ohm_m2": 10.8, "resistivity_times_mean_free_path_along_worst_axis_1e-16_ohm_m2": 26.5}, "ground_state": {"method": "r²SCAN", "program": "dft", "energy_above_hull_meV_per_atom": 67, "magnetic_order": "none"}, "notes_on_the_results": {"notes": ["The plasma frequency is 6.17 eV in the ab plane and 3.33 along c, with a root mean square of 5.39. On their own k-mesh, these sums have 0.49 states per eV and atom at the Fermi level.", "The resistivity times λ is 10.8 × 10⁻¹⁶ Ω m² in the ab plane and 26.5 along c, with a harmonic mean of 13.4."]}, "run_times": {"this_property": ["r²SCAN single point with band energies, 2 runs (6 atoms, 375 k-points): 9 s (bands at 72 k-points) and 15 s (bands at 202 k-points) on 4 vCPUs (AMD EPYC).", "r²SCAN single point with band energies, 3 runs (6 atoms, 375 k-points): from 8 s to 8 s (both of those: bands at 320 k-points) on 16 vCPUs (AMD EPYC), summing to 24 s.", "BoltzTraP2, band interpolation and Boltzmann transport, 3 runs (6 atoms, 5 bands): from 10 s (72 irreducible k-points) to 15 s (415 irreducible k-points) on 4 vCPUs (AMD EPYC), summing to 38 s.", "Together these used 11 vCPU-minutes."]}}